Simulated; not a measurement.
{"formula": "AcCuZnP2", "space_group": "P3m1", "property": "relaxed structure and formation energy", "method": {"name": "r²SCAN", "program": "dft", "known_error": "On compounds other than oxides and halides in our tests, it missed measured formation enthalpies by 0.06 eV per atom and volumes by 1.6% on average."}, "notes": ["A learned potential took the relaxation's first steps, and DFT finished it. No distortion of lower symmetry was looked for, except any that an order of spins or orbitals brings, so the crystal may be unstable against one.", "The values with spin–orbit coupling rest on a further run, with no atom moved. All the others leave it out.", "The hull is built from a list of measured and predicted phases of these elements, in the same method. Most of those were relaxed by a learned potential and then loosely by DFT, which in a few left the potential's cell as it was.", "In our tests the cohesive energies of 22 transition metals missed by 0.4 eV per atom on average, and a compound carries its elements' errors in proportion.", "A label such as P1 counts that element's sites, in the structure's order.", "Our list of phases has no other structure of this formula, so none was compared.", "Actinium has no stable isotope, so this crystal is radioactive."], "caution": "Some of these results are doubtful; see the notes after them.", "values": {"formation_energy_eV_per_atom": -0.837, "energy_above_hull_meV_per_atom": 15, "cohesive_energy_eV_per_atom": 3.97, "band_gap_eV": 0.29, "gap_is_direct": false, "least_direct_gap_eV": 0.84, "density_g_per_cm3": 6.75, "volume_Å3_per_atom": 20.55, "magnetic_order": "none", "formation_energy_with_spin_orbit_eV_per_atom": -0.836, "band_gap_with_spin_orbit_eV": 0.29, "least_direct_gap_with_spin_orbit_eV": 0.83, "dimensions_of_bonding": 3, "is_polar": true, "nearest_neighbours_Å": {"Zn–P": 2.38, "Cu–P": 2.46, "Ac–P": 3.01}, "neighbours": {"Ac": "6 P (3 at 3.01 and 3 at 3.13 Å), 3 Cu at 3.42 Å, 3 Zn at 3.64 Å and 6 Ac at 4.13 Å [AcP₆ octahedron, angles 82 to 95°]", "Cu": "4 P (3 at 2.46 and 1 at 2.49 Å), 3 Zn at 2.97 Å and 3 Ac at 3.42 Å [CuP₄ tetrahedron, angles 104 to 114°]", "Zn": "4 P (1 at 2.38 and 3 at 2.49 Å) and 3 Cu at 2.97 Å [ZnP₄ tetrahedron]", "P1": "3 Zn at 2.49 Å, 1 Cu at 2.49 Å and 3 Ac at 3.13 Å", "P2": "1 Zn at 2.38 Å, 3 Cu at 2.46 Å and 3 Ac at 3.01 Å"}, "lowest_mixture_of_other_formulas": [{"formula": "AcZn3P3", "space_group": "Pnma", "share_of_atoms": 0.45, "formation_energy_eV_per_atom": -0.753, "structure_is_by_analogy": true}, {"formula": "AcCu5P3", "space_group": "Cmcm", "share_of_atoms": 0.321, "formation_energy_eV_per_atom": -0.5, "structure_is_from": "Alexandria"}, {"formula": "AcP", "space_group": "Fm-3m", "share_of_atoms": 0.2, "formation_energy_eV_per_atom": -1.75, "structure_is_by_analogy": true}, {"formula": "Cu3Zn", "space_group": "Pm-3m", "share_of_atoms": 0.029, "formation_energy_eV_per_atom": -0.076, "structure_is_by_analogy": true}], "energy_above_that_mixture_meV_per_atom": 15}, "structure": {"cell": {"a": 4.126, "c": 6.971}, "sites": [["Ac", "1a", 0, 0, 0], ["Cu", "1b", "1/3", "2/3", 0.3511], ["Zn", "1c", "2/3", "1/3", 0.6054], ["P", "1b", "1/3", "2/3", 0.708], ["P", "1c", "2/3", "1/3", 0.2634]], "relaxed_in": "r²SCAN", "before_relaxation": {"source": "a guess, made by putting other elements into another crystal's structure, and relaxing or resizing it with learned potentials", "space_group": "P3m1", "cell": {"a": 4.14, "c": 6.957}, "sites": [["Ac", "1a", 0, 0, 0], ["Cu", "1b", "1/3", "2/3", 0.3549], ["Zn", "1c", "2/3", "1/3", 0.606], ["P", "1b", "1/3", "2/3", 0.7105], ["P", "1c", "2/3", "1/3", 0.263]]}}, "notes_on_the_results": {"notes": ["With a gap as narrow as this crystal's, r²SCAN can put the wrong valley lowest, as it does in Ge.", "Through its 6 P, Ac shares edges with 6 Ac, 3 Cu and 3 Zn, and corners with 6 Cu and 6 Zn. Through its 4 P, Cu shares edges with 3 Ac and 3 Zn, and corners with 6 Ac and 6 Cu (Cu–P–Cu 114°). Through its 4 P, Zn shares edges with 3 Ac and 3 Cu, and corners with 6 Ac and 6 Zn (Zn–P–Zn 112°).", "The formation energy is relative to fcc Ac, fcc Cu, hcp Zn and black P (measured enthalpies usually start from red P or else from white P, which lies higher).", "The relaxed crystal is itself among the listed phases, one built by analogy with a form of CeCuZnP₂.", "No moments survive from a start with parallel spins.", "The band gap is indirect, from Γ to L. The least direct gap lies at Γ.", "In r²SCAN, a gap as narrow as this crystal's is often half the real one, or less."]}, "run_times": {"relaxation_and_ground_state": ["The learned potential PET-MAD, first guess at the structure, which DFT may not use (5 atoms): 14 s on 4 vCPUs (AMD EPYC).", "r²SCAN single point, 6 runs (5 atoms): from 9 s (144 k-points, light settings) to 38 s (144 k-points, spin-polarised) on 4 vCPUs (Intel Xeon), summing to 2.2 min.", "r²SCAN relaxation (5 atoms, 240 k-points, 6 steps): 29 s on 4 vCPUs (AMD EPYC).", "r²SCAN single point with band energies, 2 runs (5 atoms, 288 k-points): 22 s (bands at 26 k-points) and 44 s (bands at 174 k-points) on 4 vCPUs (Intel Xeon).", "r²SCAN+SOC single point with band energies (5 atoms, 144 k-points, bands at 9 k-points): 68 s on 4 vCPUs (Intel Xeon).", "Together these used 21 vCPU-minutes."]}}